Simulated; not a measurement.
{"material": "YGa₆ on InGaP₂(001)", "family": "metallic compounds on III–V and II–VI semiconductors", "design": {"semiconductor": "InGaP2", "face": "(001)", "contact": "YGa6"}, "name": "YGa₆ on InGaP₂(001)", "semiconductor": "InGaP2", "semiconductor_face": "(001)", "contact": "YGa6", "contact_structure": "relaxed from COD 1523759", "contact_space_group": "P4/nbm", "spin": "none, so any magnetic order is left out", "terminating_element": null, "segregated_element": null, "method": "Periodic cells of alternating semiconductor and contact, each with two interfaces and its own orientation of the contact, which takes the strain. The learned potential PET-MAD chose each cell's endings and arrangement. Our DFT code then relaxed all but the semiconductor's middle in r²SCAN (PAW, 480 eV). A barrier joins r²SCAN's Fermi level to the bulk's HSE06 band edges through the electrostatic potential in that middle, with spin–orbit coupling in the valence edge. It and the interface energy are means of the cell's two interfaces. The interface energy is against the bulk semiconductor and the strained contact, whose strain energy is the learned potential's, at the chemical potentials given, which are in the middle of any range that is left free, and against the pure element for any added atoms. That with no reservoir has each cell at the potentials that favour it least, of those that the two crystals allow with the difference between the two mixed elements held as given. A relaxation has settled once its forces are under 0.12 eV/Å and the next step promises under 0.03 eV, or once they are under 0.35 eV/Å and two steps have gained under 0.03 eV.", "check_against_measurements": {"summary": "This method failed its comparison with measurements on such contacts. Against 47 published barriers of cleanly laid contacts on III–V crystals, nearly all pure metals and two on an antimony-covered face, it was 0.30 eV off (root mean square), and 0.19 eV too low on average. The difference between two contacts on one crystal was 0.22 eV off, which is worse than the 0.17 eV of predicting none, though the difference between two semiconductors under one metal did beat that. These compounds, the ordered alloys and interface energies are unchecked. So these values are this method's, and aren't known to be a real contact's.", "properties": {}}, "notes": ["every interface is clean and at 0 K; the search lets the outer 3 to 4 Å of each crystal mix, which for a reactive metal can take up most or all of the contact, as that may be only 11 Å thick", "the search is short and can miss the lowest arrangement, and the barriers have no image lowering or band bending", "the k-mesh is shifted to leave out the zone's centre, so states at a band's very edge aren't sampled; a negative barrier means that the Fermi level lies in the band, and its size is rough", "VASP supplied the band edges' small steps from the k-mesh to the true extrema, and the spin–orbit shift", "the two mixed elements' chemical potentials differ as the energies of formation of InP and GaP do, or as nearly as the contact allows", "InGaP₂ is an ordered crystal, which stands for the alloy with equal parts"], "caution": "Some of these results are doubtful; see the notes after them.", "electron_barrier_eV": 0.53, "hole_barrier_eV": 1.2, "hse06_band_gap_eV": 1.73, "interface_energy_J_per_m2": -0.67, "interface_energy_with_no_reservoir_J_per_m2": -0.39, "values_are": "means over the cells", "cells_without_a_result": 0, "barrier_standard_error_eV": 0.1, "barrier_standard_error_is": "from the 0.14 eV by which such a contact's cells usually scatter", "chemical_potentials_against_the_elements_eV": {"In": -0.06, "Ga": -0.35, "P": -0.64, "Y": -0.34}, "cells": [{"contact_face": "(001)", "contact_strains_percent": [-4.6, -4.6], "area_angstrom2": 64.1, "formula": "Ga64In16P34Y15", "electron_barrier_eV": 0.55, "hole_barrier_eV": 1.18, "interface_energy_J_per_m2": -0.96, "rough_electron_barriers_at_the_semiconductors_upper_and_lower_faces_from_the_field_in_its_middle_eV": [0.39, 0.71], "k_mesh": [4, 4, 1], "largest_force_eV_per_angstrom": 0.074, "relaxation_settled": true, "thickest_mixed_layer_angstrom": 2.4, "contact_atoms": 63, "contact_atoms_over_3.6_angstrom_from_the_semiconductors": 46, "structure_from_the_learned_potential": {"lattice_angstrom": [[8.004, 0.0, 0.0], [0.0, 8.004, 0.0], [1.415, 3.291, 42.0]], "species": ["Ga", "Ga", "Ga", "Ga", "Ga", "Ga", "Ga", "Ga", "Ga", "Ga", "Ga", "Y", "Y", "Y", "Y", "P", "P", "Ga", "P", "Y", "In", "In", "In", "In", "P", "P", "P", "P", "Ga", "Ga", "Ga", "Ga", "P", "P", "P", "P", "In", "In", "In", "In", "P", "P", "P", "P", "Ga", "Ga", "Ga", "Ga", "P", "P", "P", "P", "In", "In", "In", "In", "P", "P", "P", "P", "Ga", "Ga", "Ga", "Ga", "P", "P", "P", "P", "In", "In", "In", "In", "P", "P", "P", "P", "Y", "Y", "Ga", "Ga", "Ga", "Ga", "Ga", "P", "P", "P", "Y", "Y", "Y", "Y", "Ga", "Ga", "Ga", "Ga", "Ga", "Ga", "Ga", "Ga", "Ga", "Ga", "Ga", "Ga", "Ga", "Ga", "Ga", "Ga", "Ga", "Ga", "Ga", "Ga", "Ga", "Ga", "Ga", "Y", "Y", "Y", "Y", "Ga", "Ga", "Ga", "Ga", "Ga", "Ga", "Ga", "Ga", "Ga", "Ga", "Ga", "Ga"], "cartesian_positions_angstrom": [[0.551, 0.881, -16.054], [2.808, 6.768, -16.034], [6.518, 6.633, -16.011], [0.621, 4.54, -15.969], [4.688, 4.5, -15.78], [6.506, 2.654, -15.839], [2.766, 2.718, -15.773], [4.593, 0.889, -15.768], [0.679, 6.755, -14.796], [4.666, 6.713, -14.351], [0.644, 2.658, -14.226], [2.531, 4.827, -13.5], [6.694, 0.625, -13.427], [6.71, 4.64, -13.13], [2.728, 0.858, -13.037], [0.591, 6.781, -12.505], [5.18, 2.469, -12.145], [4.45, 6.38, -11.953], [1.474, 3.171, -11.62], [3.885, 3.952, -10.329], [2.145, 6.762, -10.167], [5.965, 1.352, -9.892], [6.148, 6.516, -9.917], [1.826, 1.504, -9.716], [0.179, 6.047, -8.488], [4.051, 6.003, -8.348], [3.971, 2.022, -8.305], [7.856, 1.987, -8.285], [-0.014, -0.028, -7.029], [0.036, 4.051, -7.12], [3.988, 7.987, -6.974], [4.036, 4.044, -6.944], [5.997, -0.018, -5.712], [6.065, 4.019, -5.729], [1.98, 8.001, -5.715], [1.998, 4.005, -5.729], [6.003, 6.003, -4.164], [6.003, 2.001, -4.164], [2.001, 6.003, -4.164], [2.001, 2.001, -4.164], [8.004, 6.003, -2.616], [0.0, 2.001, -2.616], [4.002, 6.003, -2.616], [4.002, 2.001, -2.616], [0.0, 0.0, -1.308], [0.0, 4.002, -1.308], [4.002, 8.004, -1.308], [4.002, 4.002, -1.308], [6.003, 0.0, 0.0], [6.003, 4.002, 0.0], [2.001, 8.004, 0.0], [2.001, 4.002, 0.0], [6.003, 6.003, 1.549], [6.003, 2.001, 1.549], [2.001, 6.003, 1.549], [2.001, 2.001, 1.549], [8.004, 6.003, 3.098], [0.0, 2.001, 3.098], [4.002, 6.003, 3.098], [4.002, 2.001, 3.098], [0.0, 0.0, 4.406], [0.0, 4.002, 4.406], [4.002, 8.004, 4.406], [4.002, 4.002, 4.406], [5.998, -0.02, 5.682], [5.998, 4.014, 5.683], [2.005, 7.998, 5.764], [2.005, 3.989, 5.764], [6.061, 1.998, 7.157], [5.9, 6.001, 7.215], [2.09, 1.991, 7.357], [1.943, 5.992, 7.344], [-0.025, 1.985, 8.85], [4.179, 1.99, 8.863], [7.827, 5.985, 8.906], [3.941, 5.989, 9.049], [5.741, 7.964, 10.163], [5.747, 4.011, 10.166], [0.529, 0.014, 10.219], [0.534, 3.949, 10.227], [2.791, 4.443, 10.765], [2.784, 7.534, 10.772], [3.535, 1.988, 11.36], [6.087, 1.979, 12.189], [6.031, 5.988, 12.242], [2.223, 5.986, 12.629], [0.065, 7.89, 13.258], [0.052, 4.077, 13.257], [4.117, 7.894, 13.488], [4.112, 4.074, 13.491], [2.046, 1.986, 13.95], [6.069, 1.98, 14.524], [6.11, 5.982, 14.594], [1.997, 4.021, 15.777], [2.079, -0.05, 15.783], [0.378, 6.02, 15.789], [3.89, 1.984, 15.877], [0.204, 1.988, 15.882], [6.091, -0.007, 15.976], [3.779, 5.96, 15.894], [6.007, 3.972, 15.98], [0.035, 6.524, 18.224], [4.069, 2.581, 18.271], [5.405, 7.96, 18.308], [1.561, 3.94, 18.264], [4.095, 5.412, 18.286], [0.045, 1.322, 18.264], [6.786, 3.951, 18.278], [2.583, 7.99, 18.257], [2.052, 5.972, 19.754], [6.062, 1.972, 19.75], [6.077, 5.95, 19.767], [2.053, 1.956, 19.78], [4.052, 7.947, 20.976], [0.07, 3.968, 20.973], [4.065, 3.966, 20.972], [0.05, 7.956, 20.975], [2.059, 5.957, 22.187], [6.054, 1.958, 22.185], [6.051, 5.965, 22.205], [2.067, 1.959, 22.208], [6.633, 7.979, 23.74], [2.731, 3.949, 23.647], [4.046, 6.493, 23.735], [0.056, 2.61, 23.649], [0.063, 5.424, 23.687], [4.072, 1.276, 23.662], [5.515, 3.932, 23.742], [1.426, 7.964, 23.663]]}, "structure_relaxed_in_r2scan": {"lattice_angstrom": [[8.004, 0.0, 0.0], [0.0, 8.004, 0.0], [1.471, 3.336, 42.129]], "species": ["Ga", "Ga", "Ga", "Ga", "Ga", "Ga", "Ga", "Ga", "Ga", "Ga", "Ga", "Y", "Y", "Y", "Y", "P", "P", "Ga", "P", "Y", "In", "In", "In", "In", "P", "P", "P", "P", "Ga", "Ga", "Ga", "Ga", "P", "P", "P", "P", "In", "In", "In", "In", "P", "P", "P", "P", "Ga", "Ga", "Ga", "Ga", "P", "P", "P", "P", "In", "In", "In", "In", "P", "P", "P", "P", "Ga", "Ga", "Ga", "Ga", "P", "P", "P", "P", "In", "In", "In", "In", "P", "P", "P", "P", "Y", "Y", "Ga", "Ga", "Ga", "Ga", "Ga", "P", "P", "P", "Y", "Y", "Y", "Y", "Ga", "Ga", "Ga", "Ga", "Ga", "Ga", "Ga", "Ga", "Ga", "Ga", "Ga", "Ga", "Ga", "Ga", "Ga", "Ga", "Ga", "Ga", "Ga", "Ga", "Ga", "Ga", "Ga", "Y", "Y", "Y", "Y", "Ga", "Ga", "Ga", "Ga", "Ga", "Ga", "Ga", "Ga", "Ga", "Ga", "Ga", "Ga"], "cartesian_positions_angstrom": [[0.597, 0.901, -16.105], [2.718, 6.414, -16.138], [6.483, 6.535, -16.03], [0.46, 4.554, -15.965], [4.686, 4.411, -15.774], [6.447, 2.504, -15.938], [2.642, 2.772, -15.778], [4.419, 0.966, -15.738], [0.654, 6.818, -14.81], [4.537, 6.766, -14.43], [0.517, 2.664, -14.26], [2.425, 4.841, -13.446], [6.587, 0.625, -13.452], [6.602, 4.687, -13.198], [2.625, 0.968, -12.932], [0.499, 6.801, -12.506], [5.194, 2.471, -12.12], [4.395, 6.426, -12.01], [1.568, 3.226, -11.472], [3.94, 3.979, -10.32], [2.174, 6.761, -10.213], [6.035, 1.33, -9.932], [6.143, 6.516, -9.969], [1.881, 1.5, -9.665], [0.176, 6.043, -8.526], [4.065, 6.029, -8.346], [4.044, 2.017, -8.301], [7.883, 1.992, -8.271], [-0.009, -0.044, -7.052], [0.049, 4.064, -7.136], [4.007, 7.99, -6.973], [4.047, 4.049, -6.958], [6.014, -0.018, -5.7], [6.075, 4.023, -5.726], [1.987, 8.001, -5.711], [2.007, 4.01, -5.727], [6.003, 6.003, -4.164], [6.003, 2.001, -4.164], [2.001, 6.003, -4.164], [2.001, 2.001, -4.164], [8.004, 6.003, -2.616], [0.0, 2.001, -2.616], [4.002, 6.003, -2.616], [4.002, 2.001, -2.616], [0.0, 0.0, -1.308], [0.0, 4.002, -1.308], [4.002, 8.004, -1.308], [4.002, 4.002, -1.308], [6.003, 0.0, 0.0], [6.003, 4.002, 0.0], [2.001, 8.004, 0.0], [2.001, 4.002, 0.0], [6.003, 6.003, 1.549], [6.003, 2.001, 1.549], [2.001, 6.003, 1.549], [2.001, 2.001, 1.549], [8.004, 6.003, 3.098], [0.0, 2.001, 3.098], [4.002, 6.003, 3.098], [4.002, 2.001, 3.098], [0.0, 0.0, 4.406], [0.0, 4.002, 4.406], [4.002, 8.004, 4.406], [4.002, 4.002, 4.406], [5.998, -0.022, 5.68], [5.999, 4.013, 5.681], [2.008, 8.009, 5.761], [2.008, 3.985, 5.761], [6.065, 1.994, 7.169], [5.944, 5.997, 7.237], [2.077, 1.995, 7.385], [1.944, 5.996, 7.338], [-0.036, 1.986, 8.854], [4.176, 1.988, 8.866], [7.882, 5.988, 8.92], [3.944, 5.985, 9.014], [5.797, 7.967, 10.145], [5.806, 3.999, 10.151], [0.568, 0.026, 10.234], [0.573, 3.945, 10.237], [2.848, 4.42, 10.68], [2.841, 7.536, 10.69], [3.495, 1.969, 11.36], [6.007, 1.976, 12.207], [6.02, 5.983, 12.218], [2.208, 5.984, 12.537], [0.035, 7.856, 13.218], [0.013, 4.104, 13.225], [4.142, 7.862, 13.426], [4.124, 4.087, 13.42], [2.035, 1.981, 13.787], [6.122, 1.976, 14.539], [6.096, 5.958, 14.626], [1.943, 4.001, 15.717], [2.083, -0.022, 15.7], [0.401, 6.052, 15.741], [3.879, 2.015, 15.842], [0.262, 1.999, 15.879], [6.105, -0.016, 15.997], [3.693, 5.934, 15.839], [5.881, 3.95, 16.029], [0.068, 6.349, 18.254], [4.057, 2.394, 18.312], [5.527, 7.981, 18.367], [1.682, 3.95, 18.275], [4.074, 5.311, 18.233], [0.043, 1.146, 18.202], [6.9, 3.916, 18.235], [2.685, 7.965, 18.174], [2.1, 6.021, 19.779], [6.123, 2.038, 19.787], [6.005, 5.898, 19.767], [1.952, 1.911, 19.766], [4.049, 7.99, 20.985], [0.09, 4.008, 21.014], [4.027, 3.932, 21.014], [0.001, 7.915, 21.018], [2.154, 6.007, 22.255], [6.192, 1.997, 22.288], [5.908, 5.918, 22.265], [1.899, 1.903, 22.247], [6.497, 7.968, 23.818], [2.523, 3.948, 23.642], [4.01, 6.816, 23.918], [0.007, 2.938, 23.89], [0.024, 5.658, 23.663], [4.04, 1.61, 23.558], [5.381, 3.972, 23.909], [1.357, 7.974, 23.773]]}}, {"contact_face": "(001)", "contact_strains_percent": [6.7, 6.7], "area_angstrom2": 80.1, "formula": "Ga68In20P45Y15", "electron_barrier_eV": 0.5, "hole_barrier_eV": 1.23, "interface_energy_J_per_m2": -0.39, "k_mesh": [4, 4, 1], "largest_force_eV_per_angstrom": 0.059, "relaxation_settled": true, "thickest_mixed_layer_angstrom": 1.0, "contact_atoms": 63, "contact_atoms_over_3.6_angstrom_from_the_semiconductors": 44, "structure_from_the_learned_potential": {"lattice_angstrom": [[4.002, 8.004, 0.0], [-8.004, 4.002, 0.0], [0.648, -2.93, 40.335]], "species": ["Ga", "Ga", "Ga", "Y", "Ga", "Ga", "Ga", "Ga", "Ga", "Ga", "Ga", "Ga", "Ga", "P", "Y", "Y", "Y", "Y", "Y", "P", "P", "P", "P", "In", "In", "In", "In", "In", "P", "P", "P", "P", "P", "Ga", "Ga", "Ga", "Ga", "Ga", "P", "P", "P", "P", "P", "In", "In", "In", "In", "In", "P", "P", "P", "P", "P", "Ga", "Ga", "Ga", "Ga", "Ga", "P", "P", "P", "P", "P", "In", "In", "In", "In", "In", "P", "P", "P", "P", "P", "Ga", "Ga", "Ga", "Ga", "Ga", "P", "P", "P", "P", "P", "In", "In", "In", "In", "In", "P", "P", "P", "P", "P", "Ga", "Ga", "Ga", "Ga", "Ga", "Y", "P", "P", "P", "P", "P", "Ga", "Y", "Y", "Y", "Ga", "Ga", "Ga", "Y", "Ga", "Ga", "Ga", "Ga", "Ga", "Ga", "Ga", "Ga", "Ga", "Ga", "Ga", "Ga", "Ga", "Ga", "Ga", "Ga", "Ga", "Ga", "Ga", "Ga", "Y", "Y", "Y", "Y", "Ga", "Ga", "Ga", "Ga", "Ga", "Ga", "Ga", "Ga", "Ga", "Ga", "Ga", "Ga"], "cartesian_positions_angstrom": [[1.038, 9.477, -17.311], [-4.475, 10.042, -15.859], [-1.757, 5.939, -15.28], [-0.621, 3.05, -15.704], [-5.598, 5.699, -15.318], [0.907, 5.692, -15.412], [0.309, 0.298, -14.869], [-3.543, 7.76, -15.156], [-3.593, 3.973, -15.22], [-0.488, 8.358, -15.24], [1.868, 7.954, -14.359], [-5.77, 2.594, -15.215], [1.912, 3.796, -14.004], [-2.001, 3.854, -13.306], [-3.89, 9.92, -12.877], [-0.109, 5.923, -12.637], [-3.951, 1.919, -12.747], [-3.877, 6.017, -12.703], [-0.102, 1.766, -12.379], [-1.981, 8.07, -11.788], [2.009, 7.707, -11.85], [-5.89, 3.957, -11.673], [1.914, 3.893, -11.563], [-2.002, 5.696, -9.967], [-2.068, 2.454, -9.992], [-1.948, 9.918, -9.884], [1.967, 6.006, -9.841], [-5.961, 5.817, -9.77], [-3.987, 10.006, -8.382], [-3.974, 2.011, -8.322], [-0.042, 6.026, -8.33], [-3.941, 6.022, -8.313], [-0.061, 1.993, -8.378], [-4.007, 4.009, -6.997], [-4.002, 8.024, -7.016], [-0.009, 0.006, -7.037], [0.016, 4.002, -7.033], [0.016, 8.021, -7.008], [-6.017, 4.005, -5.728], [2.006, 4.002, -5.727], [2.014, 7.999, -5.724], [-1.987, 3.998, -5.729], [-1.997, 8.009, -5.727], [-2.001, 10.005, -4.164], [-6.003, 6.003, -4.164], [2.001, 6.003, -4.164], [-2.001, 2.001, -4.164], [-2.001, 6.003, -4.164], [0.0, 10.005, -2.616], [-4.002, 6.003, -2.616], [-4.002, 10.005, -2.616], [0.0, 2.001, -2.616], [0.0, 6.003, -2.616], [-4.002, 4.002, -1.308], [-4.002, 8.004, -1.308], [0.0, 0.0, -1.308], [0.0, 4.002, -1.308], [0.0, 8.004, -1.308], [-6.003, 4.002, 0.0], [2.001, 4.002, 0.0], [2.001, 8.004, 0.0], [-2.001, 4.002, 0.0], [-2.001, 8.004, 0.0], [-2.001, 10.005, 1.549], [-6.003, 6.003, 1.549], [2.001, 6.003, 1.549], [-2.001, 2.001, 1.549], [-2.001, 6.003, 1.549], [0.0, 10.005, 3.098], [-4.002, 6.003, 3.098], [-4.002, 10.005, 3.098], [0.0, 2.001, 3.098], [0.0, 6.003, 3.098], [-4.002, 4.002, 4.406], [-4.002, 8.004, 4.406], [0.0, 0.0, 4.406], [0.0, 4.002, 4.406], [0.0, 8.004, 4.406], [-6.006, 4.042, 5.73], [1.998, 4.012, 5.71], [1.997, 7.966, 5.71], [-1.994, 4.025, 5.726], [-1.996, 7.952, 5.712], [-2.014, 9.988, 7.175], [-1.985, 1.986, 7.197], [1.962, 5.981, 7.293], [-1.953, 5.992, 7.339], [-5.994, 6.064, 7.297], [-3.971, 9.829, 8.773], [-4.018, 2.105, 8.73], [-3.996, 6.051, 8.88], [0.035, 5.982, 8.916], [-0.044, 1.885, 8.781], [-3.916, 11.841, 9.916], [0.091, 8.108, 9.919], [-4.189, 4.046, 10.085], [-3.725, 7.999, 10.252], [-0.776, 2.383, 11.027], [0.075, 5.551, 11.712], [2.095, 8.189, 11.344], [-6.091, 4.006, 11.539], [-1.714, 8.008, 11.594], [-2.344, 4.083, 11.677], [-5.412, 8.187, 12.027], [-6.766, 6.179, 12.479], [0.019, 9.966, 12.837], [-4.146, 10.607, 13.081], [-3.422, 6.446, 13.232], [0.986, 7.168, 14.136], [2.38, 9.086, 15.024], [-1.31, 3.376, 13.866], [1.527, 4.239, 14.854], [-7.059, 5.156, 14.832], [-1.16, 8.167, 15.133], [-1.872, 10.841, 15.169], [-3.535, 3.925, 15.218], [-3.649, 8.672, 15.508], [-1.208, 5.552, 15.178], [-4.678, 6.054, 16.019], [1.06, 6.946, 16.685], [-4.659, 9.959, 17.567], [-2.886, 4.052, 17.597], [-6.991, 6.151, 17.467], [-1.017, 8.28, 17.665], [-1.737, 1.312, 17.543], [-3.691, 7.424, 17.909], [-5.716, 3.15, 17.602], [-0.179, 4.543, 17.401], [-5.959, 8.124, 18.941], [0.238, 10.098, 19.004], [-3.808, 12.059, 18.937], [-1.726, 6.01, 18.841], [1.143, 7.107, 19.747], [-4.841, 5.148, 19.878], [-2.581, 9.245, 20.198], [-0.876, 3.14, 20.096], [-5.982, 8.626, 21.336], [-3.8, 2.3, 21.421], [-7.778, 4.366, 21.415], [-1.608, 6.148, 21.261], [2.08, 9.206, 22.647], [-3.923, 7.062, 21.991], [-3.917, 9.47, 22.97], [-3.066, 4.46, 22.664], [-1.864, 11.054, 22.636], [-0.196, 4.441, 22.78], [-6.421, 6.267, 22.436], [-0.577, 8.004, 22.63]]}, "structure_relaxed_in_r2scan": {"lattice_angstrom": [[4.002, 8.004, 0.0], [-8.004, 4.002, 0.0], [0.694, -2.931, 40.33]], "species": ["Ga", "Ga", "Ga", "Y", "Ga", "Ga", "Ga", "Ga", "Ga", "Ga", "Ga", "Ga", "Ga", "P", "Y", "Y", "Y", "Y", "Y", "P", "P", "P", "P", "In", "In", "In", "In", "In", "P", "P", "P", "P", "P", "Ga", "Ga", "Ga", "Ga", "Ga", "P", "P", "P", "P", "P", "In", "In", "In", "In", "In", "P", "P", "P", "P", "P", "Ga", "Ga", "Ga", "Ga", "Ga", "P", "P", "P", "P", "P", "In", "In", "In", "In", "In", "P", "P", "P", "P", "P", "Ga", "Ga", "Ga", "Ga", "Ga", "P", "P", "P", "P", "P", "In", "In", "In", "In", "In", "P", "P", "P", "P", "P", "Ga", "Ga", "Ga", "Ga", "Ga", "Y", "P", "P", "P", "P", "P", "Ga", "Y", "Y", "Y", "Ga", "Ga", "Ga", "Y", "Ga", "Ga", "Ga", "Ga", "Ga", "Ga", "Ga", "Ga", "Ga", "Ga", "Ga", "Ga", "Ga", "Ga", "Ga", "Ga", "Ga", "Ga", "Ga", "Ga", "Y", "Y", "Y", "Y", "Ga", "Ga", "Ga", "Ga", "Ga", "Ga", "Ga", "Ga", "Ga", "Ga", "Ga", "Ga"], "cartesian_positions_angstrom": [[1.078, 9.356, -17.26], [-4.448, 10.062, -15.792], [-1.799, 5.887, -15.261], [-0.717, 2.939, -15.647], [-5.671, 5.778, -15.292], [0.909, 5.656, -15.41], [0.459, 0.206, -14.747], [-3.648, 7.739, -15.09], [-3.736, 4.032, -15.153], [-0.451, 8.152, -15.132], [1.985, 8.041, -14.402], [-5.723, 2.424, -15.21], [1.821, 3.791, -13.918], [-2.036, 3.906, -13.324], [-3.907, 9.897, -12.852], [-0.122, 5.975, -12.641], [-3.926, 1.866, -12.732], [-3.905, 6.018, -12.633], [-0.062, 1.741, -12.345], [-1.989, 8.036, -11.706], [2.007, 7.707, -11.887], [-5.87, 3.929, -11.646], [1.901, 3.881, -11.523], [-1.994, 5.685, -9.953], [-2.083, 2.547, -10.037], [-1.952, 9.921, -9.879], [1.988, 6.012, -9.888], [-5.962, 5.804, -9.768], [-3.992, 10.01, -8.365], [-3.954, 2.023, -8.329], [-0.017, 6.031, -8.34], [-3.942, 6.021, -8.302], [-0.079, 2.001, -8.394], [-4.012, 4.006, -7.0], [-4.002, 8.019, -7.017], [-0.023, 0.024, -7.048], [0.026, 4.002, -7.051], [0.026, 8.024, -7.028], [-6.024, 4.007, -5.725], [2.004, 4.006, -5.718], [2.009, 8.003, -5.711], [-1.984, 4.0, -5.725], [-1.99, 8.01, -5.726], [-2.001, 10.005, -4.164], [-6.003, 6.003, -4.164], [2.001, 6.003, -4.164], [-2.001, 2.001, -4.164], [-2.001, 6.003, -4.164], [0.0, 10.005, -2.616], [-4.002, 6.003, -2.616], [-4.002, 10.005, -2.616], [0.0, 2.001, -2.616], [0.0, 6.003, -2.616], [-4.002, 4.002, -1.308], [-4.002, 8.004, -1.308], [0.0, 0.0, -1.308], [0.0, 4.002, -1.308], [0.0, 8.004, -1.308], [-6.003, 4.002, 0.0], [2.001, 4.002, 0.0], [2.001, 8.004, 0.0], [-2.001, 4.002, 0.0], [-2.001, 8.004, 0.0], [-2.001, 10.005, 1.549], [-6.003, 6.003, 1.549], [2.001, 6.003, 1.549], [-2.001, 2.001, 1.549], [-2.001, 6.003, 1.549], [0.0, 10.005, 3.098], [-4.002, 6.003, 3.098], [-4.002, 10.005, 3.098], [0.0, 2.001, 3.098], [0.0, 6.003, 3.098], [-4.002, 4.002, 4.406], [-4.002, 8.004, 4.406], [0.0, 0.0, 4.406], [0.0, 4.002, 4.406], [0.0, 8.004, 4.406], [-6.004, 4.041, 5.721], [1.999, 4.021, 5.697], [1.996, 7.97, 5.709], [-1.992, 4.03, 5.722], [-1.994, 7.958, 5.71], [-2.004, 9.993, 7.184], [-1.983, 1.992, 7.205], [1.977, 5.98, 7.296], [-1.944, 5.995, 7.347], [-5.984, 6.069, 7.279], [-3.962, 9.822, 8.774], [-4.013, 2.124, 8.73], [-3.998, 6.052, 8.86], [0.051, 5.998, 8.912], [-0.017, 1.893, 8.756], [-3.916, 11.848, 9.889], [0.122, 8.125, 9.915], [-4.185, 4.063, 10.09], [-3.716, 7.977, 10.247], [-0.794, 2.429, 10.994], [0.053, 5.511, 11.706], [2.122, 8.254, 11.306], [-6.105, 3.994, 11.515], [-1.691, 7.973, 11.565], [-2.389, 4.087, 11.693], [-5.378, 8.187, 12.036], [-6.785, 6.204, 12.47], [-0.068, 10.014, 12.848], [-4.231, 10.64, 13.064], [-3.39, 6.499, 13.274], [0.866, 7.166, 14.094], [2.448, 9.002, 14.969], [-1.382, 3.386, 13.897], [1.455, 4.227, 14.877], [-6.996, 5.112, 14.834], [-1.224, 8.204, 15.227], [-1.872, 10.798, 15.18], [-3.572, 4.036, 15.2], [-3.736, 8.798, 15.518], [-1.221, 5.584, 15.253], [-4.593, 6.206, 16.062], [1.135, 7.08, 16.644], [-4.732, 9.975, 17.674], [-2.914, 4.002, 17.584], [-6.944, 6.095, 17.409], [-0.975, 8.189, 17.758], [-1.713, 1.454, 17.507], [-3.657, 7.584, 17.954], [-5.744, 3.32, 17.619], [-0.224, 4.48, 17.423], [-6.059, 8.084, 18.958], [0.152, 10.103, 19.016], [-3.882, 12.059, 18.968], [-1.806, 5.946, 18.864], [1.038, 7.013, 19.862], [-4.794, 5.297, 19.874], [-2.653, 9.314, 20.246], [-0.894, 3.05, 20.118], [-5.862, 8.55, 21.332], [-3.828, 2.198, 21.442], [-7.777, 4.429, 21.407], [-1.643, 5.981, 21.268], [2.042, 9.084, 22.703], [-3.822, 7.066, 22.06], [-3.792, 9.406, 23.087], [-3.222, 4.443, 22.724], [-1.838, 11.17, 22.634], [-0.098, 4.383, 22.779], [-6.293, 6.159, 22.488], [-0.561, 7.844, 22.617]]}}], "notes_on_the_results": {"notes": ["in 1 of its 2 cells the two crystals have mixed, so the interface isn't abrupt: the barrier there is that of the mixed layer found, and not of the contact's own crystal and face, and the interface energy includes the heat of that reaction, as far as this thin cell and short search let it go", "the search could add or remove atoms at the chemical potentials given, as if from a reservoir, and the interface energy includes what that gained; had the two crystals been their only source, with pure elements left over or the alloy's proportions shifted, the same cells would give −0.39 J/m², or less if those elements reacted in turn", "along (001) this ordered alloy is a stack of pure planes, and the search tried only three of each face's four endings, so which parent compound's layer meets the contact, and a surplus of up to a plane, may come from that limit or from only a slight preference"]}, "run_times": ["structure search with the learned potential PET-MAD, 5 runs (112 to 190 atoms): 371 to 699 s each on 16 vCPUs (AMD EPYC, Intel Xeon).", "r²SCAN relaxation in our DFT code, 2 runs (129 to 148 atoms): 155 to 169 s each on 16 vCPUs (AMD EPYC).", "r²SCAN single point in our DFT code (129 atoms): 725 s on 16 vCPUs (AMD EPYC).", "r²SCAN single point in our DFT code (148 atoms): 112 s on 60 vCPUs (AMD EPYC)."]}